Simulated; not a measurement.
{"formula": "La2Co2Ga", "space_group": "P4/mbm", "property": "altermagnetism and spin splitting", "method": {"name": "r²SCAN", "program": "The DFT code and BoltzTraP2 26.3.1", "known_error": "Its classing of a given order agreed with a second analysis for all 137 antiferromagnets in our tests, and r²SCAN overstated the largest splitting by 40% in the one metal that we set against photoemission (Yang et al., arXiv:2405.12575)."}, "notes": ["The remaining notes are on the crystal's structure and ground state.", "r²SCAN puts the magnetic metals Cr, Fe and Co too low in energy beside many of their compounds, so one that has been made can seem unstable, most of all where that element is among its competing phases.", "r²SCAN can give a metal moments that are too large, or that the real one lacks, and can choose the wrong order."], "caution": "The crystal's structure or ground state is in some doubt; see the notes after the results.", "structure": {"cell": {"a": 7.116, "c": 4.231}, "sites": [["La", "4g", 0.1835, 0.6835, 0], ["Co", "4h", 0.3902, 0.8902, 0.5], ["Ga", "2b", 0, 0, 0.5]], "relaxed_in": "r²SCAN", "starting_structure": "a calculated one from the Alexandria database"}, "values": {"is_altermagnet": true, "largest_spin_moment_within_a_sphere_μB": 1.44, "wave_type": "d", "mean_splitting_in_the_top_1_eV_of_filled_states_eV": 0.065, "mean_splitting_in_the_bottom_1_eV_of_empty_states_eV": 0.055, "largest_splitting_in_those_filled_states_eV": 0.406, "largest_spin_polarisation_of_a_current_percent": 8, "is_clearly_below_other_sorts_of_order": null, "best_other_order_less_best_altermagnet_meV_per_magnetic_atom": 20}, "ground_state": {"method": "r²SCAN", "program": "dft", "energy_above_hull_meV_per_atom": 187, "magnetic_order": "antiferromagnetic"}, "notes_on_the_results": {"notes": ["In the calculated order, spins are parallel out to 2.21 Å, and opposed in all of the Co–Co pairs at 4.08 Å and in none at 4.23 Å. The real crystal's pattern can be another.", "It is an altermagnet, of d-wave type. No translation or inversion takes one spin's atoms to the other's, but a fourfold rotation does. So the two spins' bands are split, with a sign that changes across two surfaces through Γ. Of the orders that were searched, the best that isn't an altermagnet lies 20 meV per Co higher. That compares the best order of each sort on the structure and k-points of the search's rougher runs, and so leaves out what each gains by relaxing. An order that alternates from cell to cell is no altermagnet. For each of the 5 distinct ways to double the cell, the one that is most like this order was also run, with no atom moved from this order's own relaxed structure. The lowest of those, which alternates across the (100) planes, lies 20 meV per Co higher. The energy that is given for the best other order counts the lowest of the doubled cells too.", "The splittings leave out spin–orbit coupling, and are between each band and the same band of the other spin at its k-point. A mean splitting is over a mesh of 1,009 k-points that is skewed to keep off the planes where symmetry allows no splitting. The largest splitting found in the top 1 eV of the filled states is 0.41 eV, between −1.19 and −0.78 eV from the Fermi level, at a point near k = (0.14, 0.14, 0). Bands are paired in order of energy, which understates a splitting where they cross. By BoltzTraP2, at 300 K and with one relaxation time for both spins, a current is polarised by up to 8%, one way along [1 1 0] and the other way along [1 −1 0]. Here k is in the reciprocal axes of the conventional cell.", "The remaining notes are on the crystal's structure and ground state.", "Another structure of this formula, one from Alexandria in space group C2/c, lies 70 meV per atom below the crystal."]}, "run_times": {"this_property": ["r²SCAN single point with band energies (10 atoms, 400 k-points, bands at 504 k-points, spin-polarised): 31 s on 16 vCPUs (AMD EPYC).", "BoltzTraP2, band interpolation and Boltzmann transport for one spin (10 atoms, 10 bands, 176 irreducible k-points): 2 s on 16 vCPUs (AMD EPYC).", "r²SCAN single point (10 atoms, 192 k-points, spin-polarised): 47 s on 4 vCPUs (Intel Xeon).", "r²SCAN single point, 5 runs (20 atoms, 96 k-points, spin-polarised): 17 to 50 s each on 16 vCPUs (Intel Xeon), summing to 2.6 min.", "Together these used 53 vCPU-minutes."]}}